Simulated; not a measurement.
{"material": "amorphous ZrO₂ on GaN", "family": "amorphous insulators on GaN and silicon carbide", "design": {"channel": "GaN", "host": "Zr", "guest": null, "share": 0.3, "nitrogen": 0}, "what": "one periodic stack of amorphous ZrO₂ and GaN(0001), with two interfaces", "formula": "Ga120Zr35H18N120O79", "method": "Quenched from the melt with the learned potential PET-MAD, and partly relaxed in r²SCAN with the channel's inner planes held. The barriers use this stack's line-up, HSE06 edges for the channel, and dielectric-dependent PBE0 edges for the vibrating glass. The channel is two mirrored halves, whose backs are capped with hydrogen and face each other across a gap.", "check_against_measurements": {"summary": "Barriers for holes were compared with 18 photoemission values from three groups, mostly of simple oxides on GaN. A change of insulator within one group's values was 0.63 eV off, against 1.03 eV for predicting no change, but among the metal oxides alone it was hardly better than predicting no change. Barriers for electrons failed the same check (1.6 eV off, no better than no change), and oxynitrides, the interface's own dipole and the other properties are unchecked.", "properties": {"barrier for holes": {"bar": "missed, with an error in a change of 0.63 eV, where 0.5 was allowed and predicting no change gives 1.03", "least_change_taken_as_resolved": "0.65 eV"}}, "failed": {"barrier for electrons": "an error in a change of 1.63 eV, against a bar of 0.50 and 1.60 for predicting no change"}}, "known_limit": "Against 12 measured cases on GaN and SiC, ten of this method's conduction edges were within about 0.8 eV, as often high as low. MgO's was about 3 eV too low, and that of an oxide of Al and Ti 1.5 eV too high. So a change in the barrier for electrons between insulators was no better than predicting none.", "caveats": ["By our own rule, a cell is partly crystallised if its cations' strongest Bragg peak is over half a perfect crystal's. Glassy ones have 0.15 to 0.4 of it, and some lie between.", "The hybrid's gaps of these glasses can miss those of real films by about 2 eV either way. Silica's is 9.9 eV against a measured 8.9 (Afanas'ev and Stesmans, 2000), and MgO's barriers on GaN are 2.3 eV for holes and 0.1 for electrons, against a measured 1.2 and 2.8 (Supardan and colleagues, 2019)."], "against_photoemission": "In this design's mean, the insulator's conduction edge over the channel's valence edge is 0.40 eV below one group's measured value, and the barrier for holes is 0.75 eV above one group's measured value.", "quench_ps": 13.8, "partly_crystallised": false, "strongest_bragg_peak_of_the_cations": 0.396, "barriers_ev": {"electrons": 1.048, "holes": 1.245}, "r2scan_gap_at_one_k_point_ev": 2.34, "largest_force_left_ev_angstrom": 0.05, "structure_from_learned_potential": {"lattice_angstrom": [[9.567, 5.524, 0.0], [-9.567, 5.524, 0.0], [0.0, 0.0, 44.49]], "sites_fractional": [["Ga", 0.9984, 0.503, 0.6311], ["Ga", 0.1639, 0.8332, 0.6276], ["Ga", 0.9948, 0.9978, 0.63], ["Ga", 0.16, 0.3337, 0.631], ["Ga", 0.3311, 0.6688, 0.6334], ["Ga", 0.3302, 0.1679, 0.6293], ["Ga", 0.4958, 0.4966, 0.6304], ["Ga", 0.6604, 0.8302, 0.6331], ["Ga", 0.4954, 0.0006, 0.6316], ["Ga", 0.664, 0.333, 0.6299], ["Ga", 0.8287, 0.6654, 0.6273], ["Ga", 0.8281, 0.1663, 0.6311], ["N", 0.1671, 0.6668, 0.6159], ["N", 0.3317, 0.0013, 0.6157], ["N", 0.1624, 0.168, 0.6163], ["N", 0.3296, 0.5006, 0.6178], ["N", 0.4964, 0.8337, 0.6178], ["N", 0.4977, 0.3331, 0.6155], ["N", 0.6604, 0.6658, 0.6161], ["N", 0.8252, 0.9969, 0.6169], ["N", 0.6619, 0.1637, 0.6161], ["N", 0.8315, 0.499, 0.6156], ["N", 0.9965, 0.8335, 0.6149], ["N", 0.994, 0.3339, 0.6165], ["Ga", 0.1672, 0.6661, 0.5723], ["Ga", 0.3342, 0.0006, 0.572], ["Ga", 0.1661, 0.1671, 0.5724], ["Ga", 0.3327, 0.5004, 0.5731], ["Ga", 0.4995, 0.8332, 0.5733], ["Ga", 0.5001, 0.3335, 0.572], ["Ga", 0.6653, 0.667, 0.5722], ["Ga", 0.8314, 0.9991, 0.5729], ["Ga", 0.6661, 0.1657, 0.5725], ["Ga", 0.8335, 0.4993, 0.572], ["Ga", 0.9997, 0.8339, 0.5715], ["Ga", 0.9989, 0.3333, 0.5726], ["N", 0.0, 0.5, 0.5579], ["N", 0.1667, 0.8333, 0.5579], ["N", 0.0, 0.0, 0.5579], ["N", 0.1667, 0.3333, 0.5579], ["N", 0.3333, 0.6667, 0.5579], ["N", 0.3333, 0.1667, 0.5579], ["N", 0.5, 0.5, 0.5579], ["N", 0.6667, 0.8333, 0.5579], ["N", 0.5, 0.0, 0.5579], ["N", 0.6667, 0.3333, 0.5579], ["N", 0.8333, 0.6667, 0.5579], ["N", 0.8333, 0.1667, 0.5579], ["Ga", 0.0, 0.5, 0.5139], ["Ga", 0.1667, 0.8333, 0.5139], ["Ga", 0.0, 0.0, 0.5139], ["Ga", 0.1667, 0.3333, 0.5139], ["Ga", 0.3333, 0.6667, 0.5139], ["Ga", 0.3333, 0.1667, 0.5139], ["Ga", 0.5, 0.5, 0.5139], ["Ga", 0.6667, 0.8333, 0.5139], ["Ga", 0.5, 0.0, 0.5139], ["Ga", 0.6667, 0.3333, 0.5139], ["Ga", 0.8333, 0.6667, 0.5139], ["Ga", 0.8333, 0.1667, 0.5139], ["N", 0.1667, 0.6667, 0.4995], ["N", 0.3333, 1.0, 0.4995], ["N", 0.1667, 0.1667, 0.4995], ["N", 0.3333, 0.5, 0.4995], ["N", 0.5, 0.8333, 0.4995], ["N", 0.5, 0.3333, 0.4995], ["N", 0.6667, 0.6667, 0.4995], ["N", 0.8333, 1.0, 0.4995], ["N", 0.6667, 0.1667, 0.4995], ["N", 0.8333, 0.5, 0.4995], ["N", 0.0, 0.8333, 0.4995], ["N", 1.0, 0.3333, 0.4995], ["Ga", 0.1667, 0.6667, 0.4555], ["Ga", 0.3333, 1.0, 0.4555], ["Ga", 0.1667, 0.1667, 0.4555], ["Ga", 0.3333, 0.5, 0.4555], ["Ga", 0.5, 0.8333, 0.4555], ["Ga", 0.5, 0.3333, 0.4555], ["Ga", 0.6667, 0.6667, 0.4555], ["Ga", 0.8333, 1.0, 0.4555], ["Ga", 0.6667, 0.1667, 0.4555], ["Ga", 0.8333, 0.5, 0.4555], ["Ga", 0.0, 0.8333, 0.4555], ["Ga", 1.0, 0.3333, 0.4555], ["N", 0.0, 0.5, 0.4411], ["N", 0.1667, 0.8333, 0.4411], ["N", 0.0, 0.0, 0.4411], ["N", 0.1667, 0.3333, 0.4411], ["N", 0.3333, 0.6667, 0.4411], ["N", 0.3333, 0.1667, 0.4411], ["N", 0.5, 0.5, 0.4411], ["N", 0.6667, 0.8333, 0.4411], ["N", 0.5, 0.0, 0.4411], ["N", 0.6667, 0.3333, 0.4411], ["N", 0.8333, 0.6667, 0.4411], ["N", 0.8333, 0.1667, 0.4411], ["Ga", 0.0, 0.5, 0.3971], ["Ga", 0.1667, 0.8333, 0.3971], ["Ga", 0.0, 0.0, 0.3971], ["Ga", 0.1667, 0.3333, 0.3971], ["Ga", 0.3333, 0.6667, 0.3971], ["Ga", 0.3333, 0.1667, 0.3971], ["Ga", 0.5, 0.5, 0.3971], ["Ga", 0.6667, 0.8333, 0.3971], ["Ga", 0.5, 0.0, 0.3971], ["Ga", 0.6667, 0.3333, 0.3971], ["Ga", 0.8333, 0.6667, 0.3971], ["Ga", 0.8333, 0.1667, 0.3971], ["N", 0.1667, 0.6667, 0.3828], ["N", 0.3333, 1.0, 0.3828], ["N", 0.1667, 0.1667, 0.3828], ["N", 0.3333, 0.5, 0.3828], ["N", 0.5, 0.8333, 0.3828], ["N", 0.5, 0.3333, 0.3828], ["N", 0.6667, 0.6667, 0.3828], ["N", 0.8333, 1.0, 0.3828], ["N", 0.6667, 0.1667, 0.3828], ["N", 0.8333, 0.5, 0.3828], ["N", 0.0, 0.8333, 0.3828], ["N", 1.0, 0.3333, 0.3828], ["H", 0.3333, 1.0, 0.3598], ["H", 0.1667, 0.1667, 0.3598], ["H", 0.3333, 0.5, 0.3598], ["H", 0.5, 0.8333, 0.3598], ["H", 0.6667, 0.6667, 0.3598], ["H", 0.6667, 0.1667, 0.3598], ["H", 0.8333, 0.5, 0.3598], ["H", 0.0, 0.8333, 0.3598], ["H", 1.0, 0.3333, 0.3598], ["Ga", 0.0029, 0.5016, 0.001], ["Ga", 0.1663, 0.8319, 0.9972], ["Ga", 0.0025, 0.9981, 0.0006], ["Ga", 0.1716, 0.335, 0.0009], ["Ga", 0.3381, 0.6666, 0.9986], ["Ga", 0.3337, 0.165, 0.9994], ["Ga", 0.5038, 0.4985, 0.0037], ["Ga", 0.6709, 0.8324, 0.9986], ["Ga", 0.505, 0.002, 0.9978], ["Ga", 0.6704, 0.3325, 0.0007], ["Ga", 0.8362, 0.6655, 0.0002], ["Ga", 0.8368, 0.165, 0.9997], ["N", 0.1718, 0.6699, 0.0135], ["N", 0.3344, 0.9977, 0.0125], ["N", 0.168, 0.1664, 0.0145], ["N", 0.337, 0.5019, 0.0154], ["N", 0.5041, 0.8338, 0.0126], ["N", 0.5007, 0.328, 0.0149], ["N", 0.6712, 0.668, 0.0149], ["N", 0.8356, 0.9986, 0.0141], ["N", 0.671, 0.1651, 0.0148], ["N", 0.8367, 0.5008, 0.0149], ["N", 0.002, 0.8317, 0.0143], ["N", 0.0024, 0.3333, 0.0138], ["Ga", 0.168, 0.6681, 0.0577], ["Ga", 0.3335, 0.9993, 0.0572], ["Ga", 0.1671, 0.1667, 0.0584], ["Ga", 0.3335, 0.5008, 0.0588], ["Ga", 0.5008, 0.8337, 0.0573], ["Ga", 0.4999, 0.3316, 0.0586], ["Ga", 0.6681, 0.6679, 0.0586], ["Ga", 0.8334, 0.9997, 0.0581], ["Ga", 0.667, 0.166, 0.0582], ["Ga", 0.8337, 0.5002, 0.0585], ["Ga", 0.0007, 0.8329, 0.0581], ["Ga", 0.9999, 0.333, 0.0582], ["N", 0.0, 0.5, 0.0728], ["N", 0.1667, 0.8333, 0.0728], ["N", 0.0, 0.0, 0.0728], ["N", 0.1667, 0.3333, 0.0728], ["N", 0.3333, 0.6667, 0.0728], ["N", 0.3333, 0.1667, 0.0728], ["N", 0.5, 0.5, 0.0728], ["N", 0.6667, 0.8333, 0.0728], ["N", 0.5, 0.0, 0.0728], ["N", 0.6667, 0.3333, 0.0728], ["N", 0.8333, 0.6667, 0.0728], ["N", 0.8333, 0.1667, 0.0728], ["Ga", 0.0, 0.5, 0.1168], ["Ga", 0.1667, 0.8333, 0.1168], ["Ga", 0.0, 0.0, 0.1168], ["Ga", 0.1667, 0.3333, 0.1168], ["Ga", 0.3333, 0.6667, 0.1168], ["Ga", 0.3333, 0.1667, 0.1168], ["Ga", 0.5, 0.5, 0.1168], ["Ga", 0.6667, 0.8333, 0.1168], ["Ga", 0.5, 0.0, 0.1168], ["Ga", 0.6667, 0.3333, 0.1168], ["Ga", 0.8333, 0.6667, 0.1168], ["Ga", 0.8333, 0.1667, 0.1168], ["N", 0.1667, 0.6667, 0.1311], ["N", 0.3333, 1.0, 0.1311], ["N", 0.1667, 0.1667, 0.1311], ["N", 0.3333, 0.5, 0.1311], ["N", 0.5, 0.8333, 0.1311], ["N", 0.5, 0.3333, 0.1311], ["N", 0.6667, 0.6667, 0.1311], ["N", 0.8333, 1.0, 0.1311], ["N", 0.6667, 0.1667, 0.1311], ["N", 0.8333, 0.5, 0.1311], ["N", 0.0, 0.8333, 0.1311], ["N", 1.0, 0.3333, 0.1311], ["Ga", 0.1667, 0.6667, 0.1751], ["Ga", 0.3333, 1.0, 0.1751], ["Ga", 0.1667, 0.1667, 0.1751], ["Ga", 0.3333, 0.5, 0.1751], ["Ga", 0.5, 0.8333, 0.1751], ["Ga", 0.5, 0.3333, 0.1751], ["Ga", 0.6667, 0.6667, 0.1751], ["Ga", 0.8333, 1.0, 0.1751], ["Ga", 0.6667, 0.1667, 0.1751], ["Ga", 0.8333, 0.5, 0.1751], ["Ga", 0.0, 0.8333, 0.1751], ["Ga", 1.0, 0.3333, 0.1751], ["N", 0.0, 0.5, 0.1895], ["N", 0.1667, 0.8333, 0.1895], ["N", 0.0, 0.0, 0.1895], ["N", 0.1667, 0.3333, 0.1895], ["N", 0.3333, 0.6667, 0.1895], ["N", 0.3333, 0.1667, 0.1895], ["N", 0.5, 0.5, 0.1895], ["N", 0.6667, 0.8333, 0.1895], ["N", 0.5, 0.0, 0.1895], ["N", 0.6667, 0.3333, 0.1895], ["N", 0.8333, 0.6667, 0.1895], ["N", 0.8333, 0.1667, 0.1895], ["Ga", 0.0, 0.5, 0.2335], ["Ga", 0.1667, 0.8333, 0.2335], ["Ga", 0.0, 0.0, 0.2335], ["Ga", 0.1667, 0.3333, 0.2335], ["Ga", 0.3333, 0.6667, 0.2335], ["Ga", 0.3333, 0.1667, 0.2335], ["Ga", 0.5, 0.5, 0.2335], ["Ga", 0.6667, 0.8333, 0.2335], ["Ga", 0.5, 0.0, 0.2335], ["Ga", 0.6667, 0.3333, 0.2335], ["Ga", 0.8333, 0.6667, 0.2335], ["Ga", 0.8333, 0.1667, 0.2335], ["N", 0.1667, 0.6667, 0.2479], ["N", 0.3333, 1.0, 0.2479], ["N", 0.1667, 0.1667, 0.2479], ["N", 0.3333, 0.5, 0.2479], ["N", 0.5, 0.8333, 0.2479], ["N", 0.5, 0.3333, 0.2479], ["N", 0.6667, 0.6667, 0.2479], ["N", 0.8333, 1.0, 0.2479], ["N", 0.6667, 0.1667, 0.2479], ["N", 0.8333, 0.5, 0.2479], ["N", 0.0, 0.8333, 0.2479], ["N", 1.0, 0.3333, 0.2479], ["H", 0.3333, 1.0, 0.2708], ["H", 0.1667, 0.1667, 0.2708], ["H", 0.3333, 0.5, 0.2708], ["H", 0.5, 0.8333, 0.2708], ["H", 0.6667, 0.6667, 0.2708], ["H", 0.6667, 0.1667, 0.2708], ["H", 0.8333, 0.5, 0.2708], ["H", 0.0, 0.8333, 0.2708], ["H", 1.0, 0.3333, 0.2708], ["Zr", 0.9578, 0.9113, 0.8069], ["O", 0.8231, 0.6634, 0.6689], ["O", 0.2105, 0.3889, 0.9035], ["O", 0.1578, 0.8423, 0.669], ["O", 0.8403, 0.147, 0.9571], ["Zr", 0.5717, 0.3173, 0.758], ["Zr", 0.9491, 0.6101, 0.9274], ["O", 0.1383, 0.8359, 0.9555], ["O", 0.0472, 0.2778, 0.845], ["O", 0.3601, 0.3108, 0.7565], ["O", 0.3837, 0.628, 0.8015], ["O", 0.6828, 0.9834, 0.8272], ["Zr", 0.6735, 0.8863, 0.8675], ["O", 0.3185, 0.2191, 0.9008], ["O", 0.55, 0.8824, 0.7762], ["O", 0.3819, 0.9777, 0.8447], ["Zr", 0.3814, 0.319, 0.7052], ["O", 0.7333, 0.3041, 0.734], ["O", 0.9992, 0.7537, 0.7779], ["O", 0.5788, 0.4716, 0.7285], ["O", 0.7896, 0.4727, 0.7766], ["O", 0.4868, 0.1893, 0.7924], ["O", 0.6683, 0.3141, 0.6702], ["O", 0.0802, 0.8329, 0.8377], ["O", 0.5632, 0.5219, 0.7879], ["Zr", 0.4833, 0.8101, 0.7091], ["O", 0.8014, 0.193, 0.7781], ["O", 0.7663, 0.5757, 0.9018], ["O", 0.0251, 0.5209, 0.959], ["O", 0.3135, 0.4531, 0.7174], ["O", 0.1778, 0.1661, 0.7165], ["Zr", 0.6872, 0.1826, 0.9357], ["Zr", 0.4187, 0.1461, 0.8743], ["Zr", 0.9891, 0.1487, 0.6959], ["O", 0.3161, 0.4253, 0.8436], ["Zr", 0.4512, 0.8375, 0.8152], ["O", 0.0365, 0.5862, 0.7267], ["Zr", 0.8582, 0.7357, 0.8666], ["O", 0.7354, 0.0387, 0.9006], ["O", 0.3328, 0.6495, 0.957], ["Zr", 0.1922, 0.7955, 0.8725], ["O", 0.4832, 0.0013, 0.6745], ["Zr", 0.4003, 0.5282, 0.7593], ["O", 0.2936, 0.9699, 0.8993], ["O", 0.5642, 0.7004, 0.7316], ["Zr", 0.1775, 0.5178, 0.9336], ["O", 0.8307, 0.6485, 0.958], ["O", 0.6963, 0.331, 0.9606], ["Zr", 0.5187, 0.5049, 0.835], ["Zr", 0.2974, 0.9966, 0.6985], ["Zr", 0.994, 0.6277, 0.8139], ["O", 0.5352, 0.0313, 0.9575], ["Zr", 0.3553, 0.3643, 0.934], ["O", 0.3012, 0.8714, 0.791], ["Zr", 0.6622, 0.6415, 0.9323], ["O", 0.9547, 0.093, 0.7953], ["O", 0.3026, 0.6523, 0.7368], ["O", 0.8324, 0.6903, 0.7249], ["O", 0.024, 0.542, 0.672], ["O", 0.5175, 0.4915, 0.9626], ["Zr", 0.3093, 0.0473, 0.8089], ["O", 0.8858, 0.9232, 0.8482], ["Zr", 0.6622, 0.1759, 0.6978], ["O", 0.4933, 0.5233, 0.9082], ["Zr", 0.7735, 0.6491, 0.769], ["O", 0.8274, 0.6829, 0.8179], ["Zr", 0.855, 0.9972, 0.9306], ["O", 0.0425, 0.0758, 0.9034], ["O", 0.504, 0.4801, 0.6722], ["O", 0.1957, 0.3602, 0.9596], ["O", 0.8234, 0.1656, 0.6737], ["O", 0.1843, 0.6563, 0.8375], ["Zr", 0.1626, 0.5075, 0.7022], ["O", 0.1521, 0.0403, 0.7838], ["O", 0.473, 0.7961, 0.8595], ["O", 0.772, 0.8172, 0.9022], ["O", 0.0246, 0.7944, 0.8981], ["O", 0.3091, 0.1665, 0.9572], ["O", 0.0193, 0.3359, 0.7279], ["O", 0.1344, 0.3363, 0.6726], ["O", 0.643, 0.6807, 0.8551], ["Zr", 0.9236, 0.3963, 0.7606], ["O", 0.0055, 0.9949, 0.9587], ["Zr", 0.8556, 0.1928, 0.8234], ["O", 0.33, 0.6731, 0.6758], ["Zr", 0.75, 0.3888, 0.8754], ["O", 0.5586, 0.3651, 0.8542], ["O", 0.8689, 0.4046, 0.9107], ["Zr", 0.99, 0.6957, 0.6959], ["O", 0.1908, 0.3831, 0.7797], ["O", 0.2641, 0.1454, 0.8444], ["O", 0.6268, 0.7902, 0.6748], ["O", 0.3691, 0.898, 0.7254], ["O", 0.3303, 0.1662, 0.6707], ["Zr", 0.1835, 0.4787, 0.8192], ["Zr", 0.1668, 0.2363, 0.873], ["O", 0.464, 0.184, 0.721], ["Zr", 0.7487, 0.9951, 0.7636], ["O", 0.979, 0.0022, 0.6705], ["Zr", 0.1652, 0.0014, 0.931], ["O", 0.6606, 1.0, 0.7218], ["O", 0.7472, 0.2479, 0.8488], ["O", 0.1255, 0.8626, 0.7237], ["O", 0.9337, 0.0657, 0.7373], ["O", 0.9612, 0.4043, 0.8101], ["O", 0.5884, 0.2176, 0.8998], ["O", 0.906, 0.5702, 0.8564], ["Zr", 0.6591, 0.6413, 0.6972], ["O", 0.107, 0.5866, 0.7803], ["Zr", 0.1965, 0.7621, 0.7532], ["Zr", 0.1278, 0.1876, 0.761], ["O", 0.1443, 0.644, 0.9045], ["O", 0.6998, 0.8257, 0.9568], ["O", 0.7914, 0.8379, 0.7778]]}, "structure_after_r2scan": {"lattice_angstrom": [[9.567, 5.524, 0.0], [-9.567, 5.524, 0.0], [0.0, 0.0, 44.49]], "sites_fractional": [["Ga", 0.9992, 0.5037, 0.6314], ["Ga", 0.1642, 0.8335, 0.6277], ["Ga", 0.9952, 0.9985, 0.63], ["Ga", 0.1606, 0.3345, 0.6312], ["Ga", 0.3314, 0.6691, 0.6336], ["Ga", 0.3304, 0.1684, 0.6296], ["Ga", 0.4964, 0.4968, 0.6307], ["Ga", 0.6608, 0.8305, 0.6332], ["Ga", 0.4956, 0.0008, 0.6316], ["Ga", 0.6646, 0.3335, 0.6302], ["Ga", 0.8292, 0.6659, 0.6276], ["Ga", 0.8286, 0.1668, 0.6312], ["N", 0.1678, 0.6674, 0.616], ["N", 0.3319, 0.002, 0.6158], ["N", 0.1628, 0.1687, 0.6164], ["N", 0.3303, 0.5013, 0.6179], ["N", 0.4968, 0.834, 0.6179], ["N", 0.4981, 0.3333, 0.6157], ["N", 0.6608, 0.6661, 0.6163], ["N", 0.8256, 0.9975, 0.617], ["N", 0.6624, 0.1642, 0.6163], ["N", 0.8321, 0.4996, 0.6158], ["N", 0.9968, 0.834, 0.6151], ["N", 0.9946, 0.3344, 0.6166], ["Ga", 0.1673, 0.6661, 0.5724], ["Ga", 0.3342, 0.0007, 0.5721], ["Ga", 0.1662, 0.1673, 0.5725], ["Ga", 0.3328, 0.5005, 0.5732], ["Ga", 0.4996, 0.8333, 0.5734], ["Ga", 0.5001, 0.3336, 0.5721], ["Ga", 0.6653, 0.667, 0.5724], ["Ga", 0.8314, 0.9993, 0.5729], ["Ga", 0.6661, 0.1659, 0.5726], ["Ga", 0.8336, 0.4994, 0.5721], ["Ga", 0.9997, 0.8339, 0.5716], ["Ga", 0.999, 0.3335, 0.5727], ["N", 0.0, 0.5, 0.5579], ["N", 0.1667, 0.8333, 0.5579], ["N", 0.0, 0.0, 0.5579], ["N", 0.1667, 0.3333, 0.5579], ["N", 0.3333, 0.6667, 0.5579], ["N", 0.3333, 0.1667, 0.5579], ["N", 0.5, 0.5, 0.5579], ["N", 0.6667, 0.8333, 0.5579], ["N", 0.5, 0.0, 0.5579], ["N", 0.6667, 0.3333, 0.5579], ["N", 0.8333, 0.6667, 0.5579], ["N", 0.8333, 0.1667, 0.5579], ["Ga", 0.0, 0.5, 0.5139], ["Ga", 0.1667, 0.8333, 0.5139], ["Ga", 0.0, 0.0, 0.5139], ["Ga", 0.1667, 0.3333, 0.5139], ["Ga", 0.3333, 0.6667, 0.5139], ["Ga", 0.3333, 0.1667, 0.5139], ["Ga", 0.5, 0.5, 0.5139], ["Ga", 0.6667, 0.8333, 0.5139], ["Ga", 0.5, 0.0, 0.5139], ["Ga", 0.6667, 0.3333, 0.5139], ["Ga", 0.8333, 0.6667, 0.5139], ["Ga", 0.8333, 0.1667, 0.5139], ["N", 0.1667, 0.6667, 0.4995], ["N", 0.3333, 1.0, 0.4995], ["N", 0.1667, 0.1667, 0.4995], ["N", 0.3333, 0.5, 0.4995], ["N", 0.5, 0.8333, 0.4995], ["N", 0.5, 0.3333, 0.4995], ["N", 0.6667, 0.6667, 0.4995], ["N", 0.8333, 1.0, 0.4995], ["N", 0.6667, 0.1667, 0.4995], ["N", 0.8333, 0.5, 0.4995], ["N", 0.0, 0.8333, 0.4995], ["N", 1.0, 0.3333, 0.4995], ["Ga", 0.1667, 0.6667, 0.4555], ["Ga", 0.3333, 1.0, 0.4555], ["Ga", 0.1667, 0.1667, 0.4555], ["Ga", 0.3333, 0.5, 0.4555], ["Ga", 0.5, 0.8333, 0.4555], ["Ga", 0.5, 0.3333, 0.4555], ["Ga", 0.6667, 0.6667, 0.4555], ["Ga", 0.8333, 1.0, 0.4555], ["Ga", 0.6667, 0.1667, 0.4555], ["Ga", 0.8333, 0.5, 0.4555], ["Ga", 0.0, 0.8333, 0.4555], ["Ga", 1.0, 0.3333, 0.4555], ["N", 0.0, 0.5, 0.4411], ["N", 0.1667, 0.8333, 0.4411], ["N", 0.0, 0.0, 0.4411], ["N", 0.1667, 0.3333, 0.4411], ["N", 0.3333, 0.6667, 0.4411], ["N", 0.3333, 0.1667, 0.4411], ["N", 0.5, 0.5, 0.4411], ["N", 0.6667, 0.8333, 0.4411], ["N", 0.5, 0.0, 0.4411], ["N", 0.6667, 0.3333, 0.4411], ["N", 0.8333, 0.6667, 0.4411], ["N", 0.8333, 0.1667, 0.4411], ["Ga", 0.0, 0.5, 0.3971], ["Ga", 0.1667, 0.8333, 0.3971], ["Ga", 0.0, 0.0, 0.3971], ["Ga", 0.1667, 0.3333, 0.3971], ["Ga", 0.3333, 0.6667, 0.3971], ["Ga", 0.3333, 0.1667, 0.3971], ["Ga", 0.5, 0.5, 0.3971], ["Ga", 0.6667, 0.8333, 0.3971], ["Ga", 0.5, 0.0, 0.3971], ["Ga", 0.6667, 0.3333, 0.3971], ["Ga", 0.8333, 0.6667, 0.3971], ["Ga", 0.8333, 0.1667, 0.3971], ["N", 0.1667, 0.6667, 0.3828], ["N", 0.3333, 1.0, 0.3828], ["N", 0.1667, 0.1667, 0.3828], ["N", 0.3333, 0.5, 0.3828], ["N", 0.5, 0.8333, 0.3828], ["N", 0.5, 0.3333, 0.3828], ["N", 0.6667, 0.6667, 0.3828], ["N", 0.8333, 1.0, 0.3828], ["N", 0.6667, 0.1667, 0.3828], ["N", 0.8333, 0.5, 0.3828], ["N", 0.0, 0.8333, 0.3828], ["N", 1.0, 0.3333, 0.3828], ["H", 0.3333, 1.0, 0.3598], ["H", 0.1667, 0.1667, 0.3598], ["H", 0.3333, 0.5, 0.3598], ["H", 0.5, 0.8333, 0.3598], ["H", 0.6667, 0.6667, 0.3598], ["H", 0.6667, 0.1667, 0.3598], ["H", 0.8333, 0.5, 0.3598], ["H", 0.0, 0.8333, 0.3598], ["H", 1.0, 0.3333, 0.3598], ["Ga", 0.0036, 0.5021, 0.0008], ["Ga", 0.1667, 0.8328, 0.9973], ["Ga", 0.0028, 0.9983, 0.0007], ["Ga", 0.172, 0.3356, 0.0009], ["Ga", 0.3384, 0.6669, 0.9988], ["Ga", 0.3341, 0.1657, 0.9994], ["Ga", 0.5043, 0.4985, 0.0036], ["Ga", 0.6717, 0.8327, 0.9987], ["Ga", 0.5048, 0.0015, 0.9983], ["Ga", 0.671, 0.3321, 0.0005], ["Ga", 0.8364, 0.6654, 0.0002], ["Ga", 0.8368, 0.1649, 0.9998], ["N", 0.1724, 0.6704, 0.0136], ["N", 0.3348, 0.9985, 0.0126], ["N", 0.1685, 0.1669, 0.0145], ["N", 0.3378, 0.5021, 0.0154], ["N", 0.5048, 0.8338, 0.0128], ["N", 0.5017, 0.3282, 0.0149], ["N", 0.6717, 0.668, 0.0149], ["N", 0.8362, 0.9989, 0.0142], ["N", 0.6713, 0.1649, 0.0149], ["N", 0.8372, 0.5006, 0.0148], ["N", 0.0022, 0.8318, 0.0143], ["N", 0.0027, 0.3337, 0.0137], ["Ga", 0.168, 0.6682, 0.0577], ["Ga", 0.3335, 0.9994, 0.0572], ["Ga", 0.167, 0.1668, 0.0583], ["Ga", 0.3335, 0.5008, 0.0588], ["Ga", 0.5008, 0.8336, 0.0573], ["Ga", 0.5, 0.3316, 0.0586], ["Ga", 0.6682, 0.6679, 0.0585], ["Ga", 0.8334, 0.9998, 0.0581], ["Ga", 0.6671, 0.1661, 0.0582], ["Ga", 0.8337, 0.5002, 0.0584], ["Ga", 0.0006, 0.8329, 0.0581], ["Ga", 0.9999, 0.3331, 0.0581], ["N", 0.0, 0.5, 0.0728], ["N", 0.1667, 0.8333, 0.0728], ["N", 0.0, 0.0, 0.0728], ["N", 0.1667, 0.3333, 0.0728], ["N", 0.3333, 0.6667, 0.0728], ["N", 0.3333, 0.1667, 0.0728], ["N", 0.5, 0.5, 0.0728], ["N", 0.6667, 0.8333, 0.0728], ["N", 0.5, 0.0, 0.0728], ["N", 0.6667, 0.3333, 0.0728], ["N", 0.8333, 0.6667, 0.0728], ["N", 0.8333, 0.1667, 0.0728], ["Ga", 0.0, 0.5, 0.1168], ["Ga", 0.1667, 0.8333, 0.1168], ["Ga", 0.0, 0.0, 0.1168], ["Ga", 0.1667, 0.3333, 0.1168], ["Ga", 0.3333, 0.6667, 0.1168], ["Ga", 0.3333, 0.1667, 0.1168], ["Ga", 0.5, 0.5, 0.1168], ["Ga", 0.6667, 0.8333, 0.1168], ["Ga", 0.5, 0.0, 0.1168], ["Ga", 0.6667, 0.3333, 0.1168], ["Ga", 0.8333, 0.6667, 0.1168], ["Ga", 0.8333, 0.1667, 0.1168], ["N", 0.1667, 0.6667, 0.1311], ["N", 0.3333, 1.0, 0.1311], ["N", 0.1667, 0.1667, 0.1311], ["N", 0.3333, 0.5, 0.1311], ["N", 0.5, 0.8333, 0.1311], ["N", 0.5, 0.3333, 0.1311], ["N", 0.6667, 0.6667, 0.1311], ["N", 0.8333, 1.0, 0.1311], ["N", 0.6667, 0.1667, 0.1311], ["N", 0.8333, 0.5, 0.1311], ["N", 0.0, 0.8333, 0.1311], ["N", 1.0, 0.3333, 0.1311], ["Ga", 0.1667, 0.6667, 0.1751], ["Ga", 0.3333, 1.0, 0.1751], ["Ga", 0.1667, 0.1667, 0.1751], ["Ga", 0.3333, 0.5, 0.1751], ["Ga", 0.5, 0.8333, 0.1751], ["Ga", 0.5, 0.3333, 0.1751], ["Ga", 0.6667, 0.6667, 0.1751], ["Ga", 0.8333, 1.0, 0.1751], ["Ga", 0.6667, 0.1667, 0.1751], ["Ga", 0.8333, 0.5, 0.1751], ["Ga", 0.0, 0.8333, 0.1751], ["Ga", 1.0, 0.3333, 0.1751], ["N", 0.0, 0.5, 0.1895], ["N", 0.1667, 0.8333, 0.1895], ["N", 0.0, 0.0, 0.1895], ["N", 0.1667, 0.3333, 0.1895], ["N", 0.3333, 0.6667, 0.1895], ["N", 0.3333, 0.1667, 0.1895], ["N", 0.5, 0.5, 0.1895], ["N", 0.6667, 0.8333, 0.1895], ["N", 0.5, 0.0, 0.1895], ["N", 0.6667, 0.3333, 0.1895], ["N", 0.8333, 0.6667, 0.1895], ["N", 0.8333, 0.1667, 0.1895], ["Ga", 0.0, 0.5, 0.2335], ["Ga", 0.1667, 0.8333, 0.2335], ["Ga", 0.0, 0.0, 0.2335], ["Ga", 0.1667, 0.3333, 0.2335], ["Ga", 0.3333, 0.6667, 0.2335], ["Ga", 0.3333, 0.1667, 0.2335], ["Ga", 0.5, 0.5, 0.2335], ["Ga", 0.6667, 0.8333, 0.2335], ["Ga", 0.5, 0.0, 0.2335], ["Ga", 0.6667, 0.3333, 0.2335], ["Ga", 0.8333, 0.6667, 0.2335], ["Ga", 0.8333, 0.1667, 0.2335], ["N", 0.1667, 0.6667, 0.2479], ["N", 0.3333, 1.0, 0.2479], ["N", 0.1667, 0.1667, 0.2479], ["N", 0.3333, 0.5, 0.2479], ["N", 0.5, 0.8333, 0.2479], ["N", 0.5, 0.3333, 0.2479], ["N", 0.6667, 0.6667, 0.2479], ["N", 0.8333, 1.0, 0.2479], ["N", 0.6667, 0.1667, 0.2479], ["N", 0.8333, 0.5, 0.2479], ["N", 0.0, 0.8333, 0.2479], ["N", 1.0, 0.3333, 0.2479], ["H", 0.3333, 1.0, 0.2708], ["H", 0.1667, 0.1667, 0.2708], ["H", 0.3333, 0.5, 0.2708], ["H", 0.5, 0.8333, 0.2708], ["H", 0.6667, 0.6667, 0.2708], ["H", 0.6667, 0.1667, 0.2708], ["H", 0.8333, 0.5, 0.2708], ["H", 0.0, 0.8333, 0.2708], ["H", 1.0, 0.3333, 0.2708], ["Zr", 0.9584, 0.9145, 0.8069], ["O", 0.8241, 0.6644, 0.6691], ["O", 0.2104, 0.3905, 0.9037], ["O", 0.1588, 0.8423, 0.6691], ["O", 0.8372, 0.1446, 0.9574], ["Zr", 0.5717, 0.3187, 0.7579], ["Zr", 0.9513, 0.6139, 0.9273], ["O", 0.1402, 0.8402, 0.9558], ["O", 0.047, 0.2808, 0.8454], ["O", 0.3608, 0.3133, 0.7568], ["O", 0.3851, 0.6308, 0.8021], ["O", 0.6826, 0.9866, 0.8279], ["Zr", 0.6728, 0.8871, 0.8676], ["O", 0.32, 0.2223, 0.9008], ["O", 0.5518, 0.8846, 0.7765], ["O", 0.3826, 0.9812, 0.8447], ["Zr", 0.3816, 0.3203, 0.7052], ["O", 0.7325, 0.3031, 0.7341], ["O", 0.0001, 0.7567, 0.778], ["O", 0.5789, 0.4736, 0.7288], ["O", 0.7882, 0.4738, 0.7764], ["O", 0.4861, 0.1922, 0.7926], ["O", 0.6673, 0.3154, 0.6706], ["O", 0.0819, 0.8372, 0.8378], ["O", 0.5645, 0.5256, 0.7882], ["Zr", 0.4839, 0.811, 0.7092], ["O", 0.8006, 0.1943, 0.7784], ["O", 0.7681, 0.5788, 0.9019], ["O", 0.0281, 0.5245, 0.9591], ["O", 0.3153, 0.4556, 0.7177], ["O", 0.1771, 0.1721, 0.7167], ["Zr", 0.681, 0.1748, 0.9355], ["Zr", 0.4207, 0.1507, 0.8741], ["Zr", 0.9896, 0.1499, 0.6959], ["O", 0.3161, 0.4276, 0.844], ["Zr", 0.4524, 0.8405, 0.8153], ["O", 0.037, 0.5877, 0.7271], ["Zr", 0.8593, 0.7388, 0.8664], ["O", 0.7326, 0.038, 0.9014], ["O", 0.3354, 0.6508, 0.9573], ["Zr", 0.1946, 0.7999, 0.8726], ["O", 0.4837, 0.0017, 0.6745], ["Zr", 0.4016, 0.5304, 0.7594], ["O", 0.2949, 0.9742, 0.8992], ["O", 0.5651, 0.7019, 0.7318], ["Zr", 0.1804, 0.5224, 0.9334], ["O", 0.8312, 0.6482, 0.9582], ["O", 0.6953, 0.3253, 0.9605], ["Zr", 0.5183, 0.5078, 0.835], ["Zr", 0.3002, 0.9966, 0.6983], ["Zr", 0.9968, 0.6327, 0.8141], ["O", 0.531, 0.0256, 0.9577], ["Zr", 0.3553, 0.3664, 0.934], ["O", 0.3008, 0.8729, 0.7911], ["Zr", 0.6625, 0.6431, 0.9323], ["O", 0.9553, 0.0963, 0.7956], ["O", 0.3027, 0.654, 0.737], ["O", 0.8336, 0.6914, 0.7249], ["O", 0.0243, 0.5422, 0.6723], ["O", 0.5188, 0.491, 0.9627], ["Zr", 0.3081, 0.049, 0.8088], ["O", 0.8873, 0.9265, 0.8485], ["Zr", 0.6633, 0.177, 0.6977], ["O", 0.4931, 0.5265, 0.9085], ["Zr", 0.775, 0.6523, 0.7691], ["O", 0.8284, 0.6875, 0.8178], ["Zr", 0.857, 0.999, 0.9306], ["O", 0.0442, 0.0791, 0.9037], ["O", 0.5041, 0.4812, 0.6725], ["O", 0.1964, 0.3626, 0.9598], ["O", 0.824, 0.1676, 0.6737], ["O", 0.1834, 0.6576, 0.8381], ["Zr", 0.1638, 0.5087, 0.7026], ["O", 0.1521, 0.0442, 0.7839], ["O", 0.4725, 0.7984, 0.8597], ["O", 0.7735, 0.8195, 0.9024], ["O", 0.0258, 0.7972, 0.8981], ["O", 0.3088, 0.1681, 0.9574], ["O", 0.0231, 0.3383, 0.729], ["O", 0.1352, 0.3384, 0.6728], ["O", 0.644, 0.6833, 0.8553], ["Zr", 0.9229, 0.3984, 0.7609], ["O", 0.0055, 0.9959, 0.9589], ["Zr", 0.856, 0.1959, 0.8235], ["O", 0.33, 0.6735, 0.676], ["Zr", 0.7511, 0.3921, 0.8758], ["O", 0.5588, 0.369, 0.8547], ["O", 0.8739, 0.412, 0.9105], ["Zr", 0.991, 0.6967, 0.696], ["O", 0.1935, 0.3864, 0.7802], ["O", 0.2648, 0.148, 0.8443], ["O", 0.6282, 0.7915, 0.675], ["O", 0.3718, 0.9001, 0.726], ["O", 0.3293, 0.1665, 0.6711], ["Zr", 0.1834, 0.4814, 0.8193], ["Zr", 0.1684, 0.2396, 0.8726], ["O", 0.4618, 0.1842, 0.7213], ["Zr", 0.7496, 0.9976, 0.7633], ["O", 0.9799, 0.0041, 0.6706], ["Zr", 0.1662, 0.0037, 0.9308], ["O", 0.6601, 0.0008, 0.7218], ["O", 0.7495, 0.2507, 0.8496], ["O", 0.1284, 0.8642, 0.7236], ["O", 0.9334, 0.0677, 0.7373], ["O", 0.9608, 0.4064, 0.8103], ["O", 0.5889, 0.2196, 0.8999], ["O", 0.9042, 0.5724, 0.8559], ["Zr", 0.6604, 0.6426, 0.6973], ["O", 0.1074, 0.5881, 0.7807], ["Zr", 0.1979, 0.7632, 0.7532], ["Zr", 0.1279, 0.1922, 0.761], ["O", 0.1483, 0.6506, 0.9049], ["O", 0.7012, 0.826, 0.9572], ["O", 0.7927, 0.8412, 0.7777]]}, "definitions": "The barrier for holes is the channel's valence edge less the insulator's, and that for electrons is the insulator's conduction edge less the channel's. By our own rule, the glass's valence edge passes over one filled level for every 20 anions, which in oxides usually puts it 0.2 to 0.7 eV under the highest, and with nitrogen can put it further. Its conduction edge passes over up to as many empty levels that are spread over fewer than ten atoms.", "run_times": ["r²SCAN and HSE06 on the channel's crystal (4 atoms): 11 s on 16 vCPUs (Intel Xeon).", "melt, quench and vibrations of the glass with PET-MAD, 6 runs (99 atoms): 888 to 1,535 s each on 4 vCPUs (AMD EPYC, Intel Xeon).", "r²SCAN relaxation of the glass in the DFT code, 6 runs (99 atoms): 70 to 394 s each on 16 vCPUs (AMD EPYC, Intel Xeon).", "levels of the glass in the DFT code, once with HSE06 and twice with dielectric-dependent PBE0, 6 runs (99 atoms): 195 to 486 s each on 16 vCPUs (AMD EPYC, Intel Xeon).", "melt and quench of the insulator on the channel with PET-MAD, 10 runs (282 atoms): 648 to 3,246 s each on 16 vCPUs (AMD EPYC, Intel Xeon).", "r²SCAN relaxation of the stack in the DFT code, 10 runs (372 atoms): 278 to 646 s each on 16 vCPUs (AMD EPYC, Intel Xeon)."]}